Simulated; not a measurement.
{"formula": "BaYB12", "space_group": "Fm-3m", "property": "electric field gradients and quadrupole couplings", "method": {"name": "r²SCAN", "program": "dft", "known_error": "In our tests on 74 crystals, 83 quadrupole couplings of various elements lay typically 10% from the measured ones, and within 25% four times in five, though small ones can be far off."}, "notes": ["The gradients are for atoms at rest. Vzz is the tensor's principal value of largest size. A coupling is the size of eQVzz/h, for the isotope's tabulated quadrupole moment Q (Stone, IAEA, INDC(NDS)-0833, 2021)."], "structure": {"cell": {"a": 8.347}, "sites": [["Ba", "4a", 0, 0, 0], ["Y", "4b", 0.5, 0.5, 0.5], ["B", "48g", 0.1008, 0.25, 0.25]], "relaxed_in": "r²SCAN", "starting_structure": "a calculated one from the Alexandria database"}, "values": {"sites": {"Ba": {"Vzz_1e21_V_per_m2": 0.0}, "Y": {"Vzz_1e21_V_per_m2": 0.0}, "B": {"Vzz_1e21_V_per_m2": -1.08, "asymmetry": 0.18, "Vzz_axis": "along ⟨100⟩ (towards a neighbouring B)", "isotope": "11B", "quadrupole_coupling_size_MHz": 1.06, "highest_NQR_line_MHz": 0.533}}}, "ground_state": {"method": "r²SCAN", "program": "dft", "energy_above_hull_meV_per_atom": 9, "magnetic_order": "none"}, "notes_on_the_results": {"notes": ["By Löwdin's projections, B's p orbital along the axis of Vzz holds 0.92 electrons, and the two across it 0.78 each on average. These counts move charge from anions to cations, so they compare only between sites with like neighbours, and to about 0.03 electron. In our tests an imbalance of under 0.2 electron followed the gradient poorly.", "The remaining notes are on the crystal's structure and ground state.", "The crystal lies 9 meV per atom above another structure of this formula, one built by analogy with a form of BaLaB₁₂, in space group P4/mmm."]}, "run_times": {"this_property": ["r²SCAN single point with electric field gradients, 2 runs (14 atoms): 6 s (9×9×9 k-mesh) and 9 s (11×11×11 k-mesh) on 4 vCPUs (Intel Xeon).", "r²SCAN single point (14 atoms, 9×9×9 k-mesh): 9 s on 4 vCPUs (Intel Xeon).", "Together these used 96 vCPU-seconds."]}}